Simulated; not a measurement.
{"material": "amorphous SiO₂/largely crystalline HfO₂ with an oxide layer of 50% Ca and 50% Ta", "family": "dipole layers between amorphous silica and largely crystalline hafnia", "design": {"dopant": "Ta", "codopant": "Ca", "share": 50}, "added_cations_1e14_per_cm2": {"Ca": 3.63, "Ta": 3.63}, "method": "Learned potentials made this structure. NEP89 quenched the two films, and PET-MAD relaxed them, and then, with every mass set to 25 u, melted the middle of the stack at 5000 K, held it at 3200 K for 4.5 ps, cooled it to 1400 K in 9 ps and then to 100 K, and relaxed it. r²SCAN at 500 eV (PAW, Γ point, dipole correction) then relaxed it for up to 12 steps, towards 0.12 eV/Å. Atoms tagged 0 stayed where the potentials put them, and those tagged 2 moved as one body. The undoped stacks' and crystalline oxides' values were calculated beforehand in the DFT code, with the same PAW files. A threshold shift is the vacuum step of a blank, which is the same stack with a layer of HfO₂, less this stack's.", "check_against_measurements": "This method missed its check: for six elements, differences between mean shifts were 0.32 V off, where 0.25 was allowed and predicting no change gives 0.44. That supports a large change's direction, and not its size. The other quantities are unchecked. No measured shift was compared for Ca.", "limits": "There is no silicon channel, gate metal or fixed charge, and the layer was put at the interface by hand. The potentials have no explicit long-range electrostatics. PET-MAD's energies favour large dipoles more than r²SCAN's do, so it probably exaggerates differences between layers. The slab's free faces can set its gap. The melt's height is fixed by an assumed volume for each oxide, which the added thickness mostly repeats.", "note": "This is one small glass. Its step scatters from glass to glass by 0.6 to 1.2 V, depending on the layer, so only the mean of many is a prediction. A state's shares are as the DFT code divides it among the atoms, and another division would give other shares.", "zero_of_the_shifts": "The blank only adds HfO₂ to HfO₂, which should shift nothing, yet its vacuum step lies 0.26 ± 0.05 V from that of the stack with no layer, for an unknown cause. So the zero of these shifts is unsure by about that much, and those from the blank were mostly more negative than the measured ones.", "threshold_shift_of_all_cells_V": {"mean": -0.554, "standard_error": 0.076, "cells": 128, "mean_from_the_stack_with_no_layer": -0.289}, "r2SCAN": {"vacuum_step_hafnia_less_silica_eV": -0.488, "slab_gap_eV": 3.828, "highest_filled_state_shares": {"O": 0.94, "Si": 0.02, "Hf": 0.03, "Ca": 0.01, "Ta": 0.0}, "lowest_empty_state_shares": {"O": 0.38, "Si": 0.01, "Hf": 0.27, "Ca": 0.01, "Ta": 0.34}, "threshold_shift_V": -0.907, "largest_force_left_eV_per_angstrom": 0.08, "dopants": {"Ca": {"effective_coordination_number": 5.14, "oxygen_bond_angstrom": 2.369, "share_of_its_oxygens_on_Si": 0.62, "share_of_its_oxygens_on_Hf": 0.44}, "Ta": {"effective_coordination_number": 4.78, "oxygen_bond_angstrom": 1.932, "share_of_its_oxygens_on_Si": 0.11, "share_of_its_oxygens_on_Hf": 0.83}}, "Si_O_Si_bridges": 42, "oxygens_on_one_Si": 12, "O_O_bonds": 0}, "structure_from_the_learned_potentials": {"cell_angstrom": [10.5, 10.5, 29.0], "elements": "O O Si O Si O O O O O Si Si O O O O O O O Si O O Si O O O O O Si O O O O Si O Si O Si O O Si O O O Si O O O Si O Si Si Si Si Si O O O O O O O O O Si Si Si Si O Si O Si O O O Hf O O O O O O O Hf Hf O O O O O Hf Hf O O O O O O Hf Hf O O Hf O Hf O O Hf Hf O Hf Hf O O Hf O Hf O O Hf O O O O O O Hf O Hf O O Hf O O O Hf O Hf Hf O O Hf Hf O O O O O Ca O Ca O Ta Ta Ta O Ca O O O Ca O O O O Ta", "tags": "1110110010000111110001001100101010111010100110110100000000110000011111112122121211122221112122111121111112211221122212222121222211221112112221121111111111111111111111", "positions_angstrom": [[1.899, 3.414, 15.28], [9.994, 4.755, 9.178], [2.377, 0.36, 9.354], [2.556, 7.418, 8.622], [0.48, 2.526, 15.326], [4.285, 3.034, 13.186], [2.048, 0.667, 7.795], [3.734, 3.728, 5.862], [1.389, 9.594, 9.79], [0.396, 8.59, 7.578], [4.088, 7.032, 8.272], [5.14, 9.681, 6.743], [4.251, 5.845, 7.185], [2.982, 0.267, 12.388], [4.428, 8.705, 11.668], [7.026, 4.287, 9.838], [0.329, 7.112, 9.908], [8.148, 8.33, 12.364], [7.866, 5.01, 7.473], [4.957, 4.532, 6.546], [5.914, 10.472, 7.945], [8.264, 0.077, 9.209], [1.022, 4.642, 8.436], [4.654, 8.32, 7.482], [8.276, 2.261, 10.866], [6.61, 8.866, 10.171], [7.579, 8.41, 7.773], [7.849, 2.363, 8.212], [0.965, 2.778, 10.385], [9.134, 9.117, 5.701], [0.711, 3.115, 11.89], [1.551, 3.405, 7.524], [4.169, 4.64, 15.8], [1.189, 8.236, 8.926], [6.233, 1.528, 14.113], [9.578, 5.98, 10.158], [6.226, 6.78, 11.759], [7.139, 3.821, 8.292], [4.427, 1.826, 16.591], [9.204, 5.132, 5.33], [2.54, 4.828, 15.871], [6.347, 9.361, 5.668], [3.873, 10.435, 6.07], [1.777, 4.211, 9.811], [7.367, 7.745, 11.087], [7.524, 7.031, 5.586], [6.684, 3.51, 12.36], [2.136, 1.685, 10.193], [2.306, 0.413, 6.212], [3.855, 10.398, 9.82], [7.704, 5.474, 5.924], [7.001, 9.549, 8.768], [0.225, 5.644, 5.717], [2.143, 3.384, 5.982], [7.676, 8.526, 6.148], [5.615, 3.677, 7.763], [6.231, 4.824, 5.518], [2.024, 1.841, 5.478], [4.698, 6.761, 9.728], [10.294, 2.02, 9.428], [0.423, 7.21, 5.261], [0.58, 5.734, 7.311], [1.295, 9.807, 5.546], [1.266, 4.502, 5.153], [0.193, 8.676, 5.986], [4.647, 7.117, 11.341], [7.808, 3.794, 11.174], [8.702, 1.633, 9.414], [8.316, 6.978, 10.029], [5.613, 2.24, 12.753], [5.409, 0.956, 11.733], [4.185, 10.334, 11.45], [9.231, 6.897, 22.012], [4.154, 5.749, 20.208], [7.482, 9.65, 23.786], [5.734, 8.361, 23.406], [0.333, 1.993, 16.827], [2.236, 4.378, 21.823], [4.405, 8.47, 19.568], [3.986, 1.967, 23.845], [5.984, 9.707, 17.433], [6.272, 7.401, 14.884], [3.813, 6.101, 12.242], [9.238, 3.119, 23.411], [0.483, 0.534, 22.312], [5.74, 4.369, 21.826], [0.487, 1.968, 23.84], [9.747, 5.237, 17.6], [9.179, 0.241, 18.281], [7.33, 5.633, 20.194], [9.232, 8.362, 23.405], [0.513, 1.469, 18.703], [3.979, 9.652, 23.78], [7.483, 7.21, 23.833], [7.593, 0.407, 20.195], [2.254, 0.222, 18.275], [2.051, 5.855, 14.701], [7.102, 8.452, 19.76], [7.483, 5.778, 22.306], [7.826, 1.769, 18.584], [5.784, 1.58, 18.908], [2.146, 9.546, 14.604], [5.778, 10.017, 19.582], [7.138, 1.819, 16.681], [2.445, 9.213, 19.707], [3.981, 7.212, 23.832], [3.984, 4.407, 23.778], [2.597, 4.848, 19.345], [8.432, 8.054, 14.293], [0.479, 9.653, 23.777], [3.982, 5.781, 22.306], [5.536, 3.518, 16.879], [7.534, 3.958, 17.944], [7.488, 1.965, 23.847], [3.984, 0.534, 22.318], [0.485, 4.408, 23.774], [1.584, 7.844, 15.138], [5.737, 9.62, 21.828], [2.234, 6.9, 22.008], [5.738, 3.116, 23.413], [2.236, 1.648, 22.024], [6.792, 4.357, 15.474], [5.733, 6.894, 22.016], [0.424, 0.306, 20.299], [2.231, 9.624, 21.822], [9.236, 4.373, 21.823], [2.236, 3.119, 23.408], [5.737, 1.644, 22.031], [3.717, 1.741, 18.549], [9.199, 7.17, 19.097], [9.234, 1.648, 22.027], [7.485, 0.531, 22.319], [0.518, 5.368, 19.928], [0.467, 7.792, 16.757], [3.921, 0.385, 20.163], [2.232, 8.364, 23.402], [2.265, 7.089, 19.056], [5.782, 6.845, 19.589], [0.483, 5.783, 22.301], [7.488, 4.406, 23.781], [9.228, 9.623, 21.826], [9.01, 4.807, 19.499], [9.082, 9.257, 19.74], [0.484, 7.212, 23.828], [4.248, 3.785, 18.435], [0.722, 1.412, 14.251], [5.791, 6.806, 17.635], [3.492, 7.67, 16.154], [3.169, 1.015, 14.57], [0.509, 8.632, 19.353], [0.859, 10.213, 12.893], [9.432, 2.792, 19.324], [5.246, 8.106, 16.284], [0.462, 6.892, 18.37], [8.555, 4.683, 16.141], [8.933, 4.992, 11.439], [5.48, 5.328, 13.772], [9.662, 3.54, 15.164], [2.037, 2.792, 19.181], [7.862, 9.782, 15.153], [2.377, 4.338, 12.722], [8.721, 6.267, 15.241], [1.985, 5.183, 17.377], [10.367, 8.252, 14.021], [4.949, 9.825, 15.162], [6.433, 0.38, 15.603]]}, "structure_after_r2SCAN": {"cell_angstrom": [10.5, 10.5, 29.0], "elements": "O O Si O Si O O O O O Si Si O O O O O O O Si O O Si O O O O O Si O O O O Si O Si O Si O O Si O O O Si O O O Si O Si Si Si Si Si O O O O O O O O O Si Si Si Si O Si O Si O O O Hf O O O O O O O Hf Hf O O O O O Hf Hf O O O O O O Hf Hf O O Hf O Hf O O Hf Hf O Hf Hf O O Hf O Hf O O Hf O O O O O O Hf O Hf O O Hf O O O Hf O Hf Hf O O Hf Hf O O O O O Ca O Ca O Ta Ta Ta O Ca O O O Ca O O O O Ta", "tags": "1110110010000111110001001100101010111010100110110100000000110000011111112122121211122221112122111121111112211221122212222121222211221112112221121111111111111111111111", "positions_angstrom": [[2.249, 3.128, 15.441], [9.996, 4.737, 9.158], [2.398, 0.35, 9.345], [2.556, 7.418, 8.622], [0.731, 2.442, 15.275], [4.383, 2.991, 13.062], [2.048, 0.667, 7.795], [3.734, 3.728, 5.862], [1.406, 9.59, 9.792], [0.396, 8.59, 7.578], [4.088, 7.032, 8.272], [5.14, 9.681, 6.743], [4.251, 5.845, 7.185], [3.096, 0.298, 12.327], [4.481, 8.702, 11.625], [7.061, 4.286, 9.836], [0.331, 7.108, 9.9], [8.302, 8.243, 12.255], [7.866, 5.01, 7.473], [4.957, 4.532, 6.546], [5.914, 10.472, 7.945], [8.276, 0.069, 9.194], [1.022, 4.642, 8.436], [4.654, 8.32, 7.482], [8.34, 2.268, 10.833], [6.637, 8.86, 10.168], [7.579, 8.41, 7.773], [7.849, 2.363, 8.212], [0.967, 2.738, 10.357], [9.134, 9.117, 5.701], [0.702, 3.068, 11.857], [1.551, 3.405, 7.524], [4.53, 4.448, 15.684], [1.189, 8.236, 8.926], [6.344, 1.449, 13.98], [9.587, 5.976, 10.123], [6.275, 6.768, 11.715], [7.139, 3.821, 8.292], [4.911, 1.631, 16.417], [9.204, 5.132, 5.33], [2.905, 4.606, 15.784], [6.347, 9.361, 5.668], [3.873, 10.435, 6.07], [1.776, 4.207, 9.811], [7.419, 7.71, 11.029], [7.524, 7.031, 5.586], [6.766, 3.489, 12.327], [2.174, 1.685, 10.17], [2.306, 0.413, 6.212], [3.882, 10.374, 9.761], [7.704, 5.474, 5.924], [7.001, 9.549, 8.768], [0.225, 5.644, 5.717], [2.143, 3.384, 5.982], [7.676, 8.526, 6.148], [5.615, 3.677, 7.763], [6.231, 4.824, 5.518], [2.024, 1.841, 5.478], [4.726, 6.746, 9.707], [10.324, 1.989, 9.371], [0.423, 7.21, 5.261], [0.58, 5.734, 7.311], [1.295, 9.807, 5.546], [1.266, 4.502, 5.153], [0.193, 8.676, 5.986], [4.699, 7.116, 11.317], [7.877, 3.796, 11.151], [8.724, 1.621, 9.383], [8.303, 6.929, 9.923], [5.707, 2.19, 12.656], [5.514, 0.936, 11.594], [4.268, 10.326, 11.378], [9.71, 6.736, 21.817], [4.621, 5.596, 20.014], [7.961, 9.489, 23.591], [6.213, 8.2, 23.211], [0.291, 1.96, 16.741], [2.715, 4.216, 21.628], [4.848, 8.344, 19.4], [4.465, 1.806, 23.65], [6.269, 9.585, 17.253], [6.562, 7.274, 14.688], [3.851, 6.113, 12.213], [9.717, 2.957, 23.215], [0.962, 0.372, 22.117], [6.219, 4.208, 21.631], [0.966, 1.806, 23.644], [10.164, 5.115, 17.446], [9.618, 0.06, 18.097], [7.794, 5.501, 19.984], [9.711, 8.201, 23.21], [0.967, 1.324, 18.502], [4.458, 9.49, 23.585], [7.962, 7.048, 23.638], [8.062, 0.257, 19.999], [2.702, 0.152, 18.013], [2.345, 5.531, 14.563], [7.562, 8.317, 19.486], [7.962, 5.617, 22.111], [8.318, 1.607, 18.352], [6.262, 1.442, 18.717], [2.399, 9.343, 14.44], [6.237, 9.885, 19.388], [7.546, 1.687, 16.467], [2.871, 9.1, 19.502], [4.46, 7.05, 23.637], [4.462, 4.246, 23.583], [3.04, 4.689, 19.21], [8.668, 7.97, 14.175], [0.958, 9.491, 23.582], [4.461, 5.619, 22.111], [6.006, 3.381, 16.727], [7.964, 3.829, 17.74], [7.967, 1.804, 23.652], [4.463, 0.372, 22.123], [0.964, 4.247, 23.579], [1.877, 7.592, 14.839], [6.216, 9.459, 21.633], [2.713, 6.739, 21.813], [6.217, 2.954, 23.218], [2.715, 1.486, 21.829], [7.166, 4.278, 15.307], [6.212, 6.732, 21.821], [0.924, 0.154, 20.096], [2.71, 9.462, 21.627], [9.715, 4.211, 21.628], [2.716, 2.958, 23.213], [6.216, 1.483, 21.836], [4.181, 1.604, 18.371], [9.732, 7.03, 19.03], [9.713, 1.487, 21.831], [7.964, 0.369, 22.124], [0.989, 5.204, 19.755], [0.878, 7.518, 16.498], [4.354, 0.252, 19.958], [2.712, 8.202, 23.207], [2.688, 6.992, 18.964], [6.227, 6.717, 19.391], [0.962, 5.621, 22.106], [7.967, 4.245, 23.586], [9.707, 9.462, 21.631], [9.481, 4.645, 19.339], [9.552, 9.103, 19.541], [0.963, 7.051, 23.633], [4.686, 3.624, 18.271], [0.987, 1.292, 14.236], [6.142, 6.683, 17.439], [3.816, 7.43, 15.879], [3.357, 0.851, 14.544], [0.973, 8.617, 18.905], [1.024, 10.112, 12.856], [9.856, 2.634, 19.205], [5.531, 7.965, 16.083], [0.936, 6.757, 18.185], [8.938, 4.613, 15.993], [8.978, 5.017, 11.423], [5.625, 5.234, 13.706], [10.096, 3.602, 14.913], [2.456, 2.651, 18.962], [8.059, 9.699, 14.984], [2.517, 4.241, 12.518], [9.009, 6.269, 15.226], [2.412, 5.097, 17.276], [10.612, 8.071, 13.819], [5.164, 9.672, 15.031], [6.618, 0.301, 15.479]]}, "run_times": ["melt and quench of 2 cells with the learned potential PET-MAD, 64 runs (166 atoms): 2,098 to 5,606 s each on 4 vCPUs (AMD EPYC, Intel Xeon).", "r²SCAN relaxation, 128 runs (166 atoms): 123 to 838 s each on 16 vCPUs (AMD EPYC, Intel Xeon).", "HSE06 single point, 4 runs (166 atoms): 647 to 908 s each on 16 vCPUs (AMD EPYC, Intel Xeon)."]}